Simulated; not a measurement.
{"formula": "Ba2YAg5S6", "space_group": "C2/m", "property": "band gap under pressure", "method": {"name": "r²SCAN, from cells of slightly less and more volume with the shape and atoms relaxed, at 0 K", "program": "dft", "known_error": "In our tests of r²SCAN on nine mostly stiff crystals without moments, the gap's dE/d ln V was on average 1.0 eV from the measured one and its dE/dP 7 meV per GPa, though a soft crystal's error per GPa can be many times that."}, "notes": ["The remaining notes are on the crystal's structure and ground state.", "r²SCAN puts Cu's and Ag's filled d levels too high, so such a compound's gap is typically 0.6 to 1.1 eV too narrow, and can close."], "caution": "Some of these results are doubtful; see the notes after them.", "structure": {"cell": {"a": 13.948, "b": 4.183, "c": 11.218, "beta": 95.14}, "sites": [["Ag", "2a", 0, 0, 0], ["Ag", "4i", 0.0185, 0, 0.2522], ["Ag", "4i", 0.3557, 0, 0.0419], ["Ba", "4i", 0.2537, 0, 0.7036], ["Y", "2d", 0, 0.5, 0.5], ["S", "4i", 0.1253, 0, 0.4527], ["S", "4i", 0.1586, 0, 0.1007], ["S", "4i", 0.4126, 0, 0.2673]], "relaxed_in": "r²SCAN", "starting_structure": "a calculated one from the Materials Project"}, "values": {"gap_slope_with_pressure_meV_per_GPa": -38.1, "gap_slope_with_log_volume_eV": 2.16, "least_direct_gap_slope_with_log_volume_eV": null, "hydrostatic_bulk_modulus_GPa": 56.7}, "ground_state": {"method": "r²SCAN", "program": "dft", "energy_above_hull_meV_per_atom": 0, "band_gap_eV": 1.63, "magnetic_order": "none"}, "notes_on_the_results": {"notes": ["With 2% less and more volume (steps of 0.02 in ln V), and the shape and atoms relaxed, the pressure changes by +1.19 and −1.08 GPa, which is a bulk modulus of 56.7 GPa. Each 1% of volume changes a by 0.43%, b by 0.28% and c by 0.32%, and the angles too.", "The r²SCAN gap changes by −42 meV when squeezed and by +44 meV when stretched, so dE/d ln V is 2.16 eV and dE/dP is −38.1 meV per GPa.", "The least direct gap changes by −33 meV when squeezed and by −25 meV when stretched. Those make no single slope. The squeezed side alone gives a dE/d ln V of 1.67 eV and the stretched side −1.23, and neither counts as a result."]}, "run_times": {"this_property": ["r²SCAN relaxation in a fixed cell, 7 runs (14 atoms, 144 k-points): from 13 s (2 steps) to 23 s (4 steps) on 16 vCPUs, summing to 2.2 min.", "r²SCAN single point with band energies, 2 runs (14 atoms, 36 k-points): 7 s (bands at 39 k-points) and 21 s (bands at 37 k-points) on 16 vCPUs (AMD EPYC).", "r²SCAN single point with band energies (14 atoms, 36 k-points, bands at 37 k-points): 22 s on 4 vCPUs (Intel Xeon).", "Together these used 44 vCPU-minutes."]}}